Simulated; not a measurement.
{"formula": "LaPd2Ga", "space_group": "Pnma", "property": "vacancy", "of": {"defect": "La vacancy", "charge": 0}, "method": {"name": "r²SCAN supercell, relaxed in a fixed cell", "program": "our DFT code", "known_error": "In 25 pure metals the vacancy's energy was 0.3 eV from the measured one on average and up to 1.1 eV off; no alloy or metallic compound was checked, and of magnetic compounds only two oxides, whose O vacancies were 0.3 and 0.9 eV too high."}, "notes": ["It is in a supercell of 64 atoms that repeats every 11.7 Å.", "In the compound the chemical potential of La is at most its element's, and wherever it is lower, the vacancy costs less by as much."], "structure": {"cell": {"a": 7.686, "b": 7.039, "c": 5.871}, "sites": [["La", "4c", 0.0353, 0.25, 0.1542], ["Pd", "8d", 0.1742, 0.053, 0.5882], ["Ga", "4c", 0.3775, 0.25, 0.8452]], "relaxed_in": "r²SCAN", "starting_structure": "a calculated one from the Materials Project"}, "values": {"formation_energy_with_its_atom_put_in_its_element_eV": 3.49, "the_same_with_no_atom_moved_eV": 3.89, "element_as": "double hcp La (space group P6_3/mmc)", "change_of_net_moment_muB": 0.0}, "ground_state": {"method": "r²SCAN", "program": "our DFT code", "energy_above_hull_meV_per_atom": 0, "magnetic_order": "none"}, "notes_on_the_results": {"notes": ["Relaxing moves the nearest atoms: 8 Pd by between 0.02 Å inwards and 0.18 Å outwards; 3 Ga by 0.07 to 0.30 Å inwards.", "One La lies 7.7 Å away, about as far as the supercell reaches, yet its bond to one Pd, which is 5.3 Å from the defect, goes from 3.41 to 3.53 Å. So the distortion may be that of the defect and its copies together, and a lone one's may differ. A learned potential (PET-OMat) gave DFT its first guess. It finds the crystal itself ready to distort, which may be its own error, so it didn't look for other minima, and one may be lower. From the undistorted crystal, DFT reached the same energy.", "The remaining notes are on the crystal's structure and ground state.", "An estimate puts this formula's other structure higher. It rests on a stored DFT result in ABINIT's r²SCAN, shifted by a fit to the scale of our DFT code's r²SCAN. Only the shift depends on a structure that a learned potential relaxed."]}, "run_times": {"this_property": ["The learned potential PET-OMat, relaxations of a supercell with a vacancy (63 atoms, 1 defect position): 42 s on 16 vCPUs (AMD EPYC).", "Our DFT code, r²SCAN relaxation in a fixed cell, 3 runs (16 k-points, 5 steps): from 51 s to 2.1 min (both of those: 63 atoms) on 16 vCPUs, summing to 4.9 min.", "Our DFT code, r²SCAN single point, 6 runs (63 atoms): from 68 s (16 k-points, spin-polarised) to 4.3 min (5×5×5 k-mesh) on 16 vCPUs, summing to 12 min.", "Our DFT code, r²SCAN single point, 2 runs (16 atoms): 23 s (64 k-points) and 58 s (500 k-points) on 4 vCPUs.", "Together these used 4.8 vCPU-hours.", "Its runs, timed or not, include those on the perfect crystal, but not any shared ones behind its element's energy."]}}